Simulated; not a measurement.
{"formula": "HfV2O7", "space_group": "Pa-3", "property": "point defect", "of": {"defect": "Cl on O's site", "site": ["O", "24d", 0.0634, 0.7039, 0.4078]}, "method": {"name": "HSE06 supercell at one k-point, with the atoms held where r²SCAN left them after a search in PBEsol, and corrected for its size", "program": "VASP 6.6.1, with our DFT code for the band gap and the permittivities, and pydefect 0.10.1 for the correction", "known_error": "Twenty donors' levels were 0.13 eV from measured ones on average, but the eight deeper than 0.1 eV were 0.3 off and the worst 1.2."}, "notes": ["Only the nearest neighbours are listed, so longer bonds may be left out.", "In such a compound of V, HSE06's gap may be too wide as well as too narrow, and the levels' depths err with it.", "The remaining notes are on the crystal's structure and ground state.", "In our tests on thirteen oxides of pentavalent V, the gap in r²SCAN was from 13% narrower than the measured one to 30% wider, and more often wider."], "caution": "Some of these results are doubtful; see the notes after them.", "values": {"host_band_gap_eV": 4.14, "stable_charges": [1, 0], "further_charges_may_be_stable": true, "transition_levels": [{"charges": "+1/0", "above_valence_band_eV": 2.91, "below_conduction_band_eV": 1.23}]}, "structure": {"cell": {"a": 8.874}, "sites": [["Hf", "4a", 0, 0, 0], ["V", "8c", 0.3854, 0.3854, 0.3854], ["O", "4b", 0.5, 0.5, 0.5], ["O", "24d", 0.0634, 0.7039, 0.4078]], "relaxed_in": "r²SCAN", "starting_structure": "a calculated one from the Materials Project"}, "ground_state": {"method": "r²SCAN", "program": "our DFT code", "energy_above_hull_meV_per_atom": 0, "magnetic_order": "none"}, "notes_on_the_results": {"notes": ["Charges from +1 to −1 were calculated, in a supercell of 80 atoms whose images lie 12.6 Å apart. There, at one mean-value k-point, away from Γ, VASP relaxed eleven defect structures with PBEsol, and then, with r²SCAN, the best at each charge that the defect held. A relaxation stops, often at its first step in the second functional, once it is predicted to gain under 4 meV more in the first or 8 meV in the second, and that gain is counted. One that runs out of steps may have up to 50 meV left. The size correction (after Kumagai and Oba) uses a static permittivity of 14.4. Of two sites it is on the one that is lowest at a charge of +1, by 0.65 eV in PBEsol. Its other charges were started only there, and on another site its levels may differ.", "VASP then ran HSE06 on two of the defect's structures and on the perfect cell, with the atoms held. Those are the states that were stable in r²SCAN or might become so, and the hybrid hasn't tested any other charge. The valence-band top is the perfect cell's highest level, moved by r²SCAN's step from its k-point to the true top, and the gap of 4.1 eV is HSE06's by our DFT code. These values leave out spin–orbit coupling, which hardly changes the ground state's gap.", "As the Fermi level rises through the gap, the defect's charge goes from +1 to 0. (+1/0) lies 2.91 eV above the valence-band top and 1.23 eV below the conduction-band bottom. No negative state was found to be stable in the gap.", "Counting from the valence-band top, the study from r²SCAN's energies, in the same gap, has (+1/0) at 3.20 eV.", "At a charge of +1, it has 1 V at 2.18 Å and 1 Hf at 2.71 Å, where O had 1 V at 1.68 Å and 1 Hf at 2.06 Å, and lies 0.9 Å off the site. At a charge of 0, with one unpaired electron and 83% of the atoms' spin on one V, it has 1 V at 2.25 Å and 1 Hf at 2.62 Å, where O had 1 V at 1.68 Å and 1 Hf at 2.06 Å, and lies 0.8 Å off the site.", "At a charge of 0, HSE06 leaves a force of 1.6 eV/Å, net of any in the perfect cell, on an atom, so that state might gain up to some tenths of an eV by relaxing.", "At a charge of −1 the extra electrons spread widely from each of the search's usual starting structures that settled in PBEsol, whose conduction band lies too low. So four distorted starting structures were relaxed again at a k-point where that band lies 0.12 eV higher. None gave a settled structure with those electrons localised in the gap. A DX centre isn't ruled out."]}, "run_times": {"this_property": ["Our DFT code, HSE06 single point with band energies (40 atoms, 3×3×3 k-mesh, bands at 1 k-point): 2.8 min on 32 vCPUs (AMD EPYC).", "Our DFT code, r²SCAN single point with band energies (40 atoms, 32 k-points, bands at 4 k-points): 17 s on 4 vCPUs (AMD EPYC 9R45).", "Our DFT code, r²SCAN DFPT Γ-point phonons, permittivity and Born charges with their ground state (40 atoms, 3×3×3 k-mesh, further k-points of its own for the field's response): 12 min on 4 vCPUs (Intel Xeon Platinum 8259CL).", "pydefect, finite-size charge corrections, 12 runs: 2 to 3 s each on 4 vCPUs (AMD EPYC), summing to 26 s.", "Its runs, timed or not, include those on the perfect crystal, and the semilocal search for the defect's structures."]}}